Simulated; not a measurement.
{"formula": "SrMnF4", "space_group": "Cmcm", "property": "relaxed structure and formation energy", "method": {"name": "r²SCAN+U (U = 1.7 eV on Mn)", "program": "dft", "known_error": "On oxides and halides with a U in our tests, it missed measured formation enthalpies by 0.03 eV per atom and volumes by 1% on average. Its competing phases and elements may have used any of our builds. Put on one zero, their energies agreed within 0.13 meV per atom in nine of ten, but about one magnetic run in fifty ended in another state."}, "notes": ["A learned potential took the relaxation's first steps, and DFT finished it. No distortion of lower symmetry was looked for, except any that an order of spins or orbitals brings, so the crystal may be unstable against one.", "The hull is built from a list of measured and predicted phases of these elements, in the same method. Most of those were relaxed by a learned potential and then loosely by DFT, which in a few left the potential's cell as it was.", "The energies of the metals with a U, and of O₂, F₂ and Cl₂, each have a shift that is fitted to measured formation enthalpies.", "In our tests on fluorides of Cr and Co, the method favoured the metal's higher valence by about 0.2 eV per metal atom, which bears on the energy above the hull.", "A label such as F1 counts that element's sites, in the structure's order.", "The formation energy is relative to fcc Sr (ferromagnetic in r²SCAN, unlike the real metal; the moments lower that metal by about 8 meV per Sr atom), Mn's fitted energy and F₂'s fitted energy.", "Its gap is called direct or indirect in the zone of the magnetic cell, which is twice as large as the crystal's primitive cell and folds its bands.", "In our tests on five chlorides and bromides, the gap in r²SCAN with a U was up to 1.5 eV too narrow. We have tested no fluoride, whose gap may be several eV too narrow.", "r²SCAN+U can choose the wrong magnetic order, or give one to a crystal that really has none."], "structure": {"cell": {"a": 4.155, "b": 15.953, "c": 5.654}, "sites": [["Sr", "4c", 0, 0.3171, 0.25], ["Mn", "4c", 0, 0.0907, 0.25], ["F", "4a", 0, 0, 0], ["F", "4c", 0, 0.6187, 0.25], ["F", "8f", 0, 0.1904, 0.5096]], "relaxed_in": "r²SCAN+U (U = 1.7 eV on Mn)", "before_relaxation": {"source": "a calculated one from the Alexandria database", "space_group": "Cmcm", "cell": {"a": 4.186, "b": 16.242, "c": 5.76}, "sites": [["Sr", "4c", 0, 0.3148, 0.25], ["Mn", "4c", 0, 0.0892, 0.25], ["F", "4a", 0, 0, 0], ["F", "4c", 0, 0.6171, 0.25], ["F", "8f", 0, 0.1897, 0.5092]]}}, "values": {"formation_energy_eV_per_atom": -3.516, "energy_above_hull_meV_per_atom": 87, "band_gap_eV": 3.44, "gap_is_direct": true, "least_direct_gap_eV": 3.44, "density_g_per_cm3": 3.87, "volume_Å3_per_atom": 15.62, "magnetic_order": "antiferromagnetic", "kind_of_order_is_decided_in_this_method": true, "net_moment_μB_per_formula_unit": 0.0, "dimensions_of_bonding": 3, "is_polar": false, "nearest_neighbours_Å": {"Mn–F": 2.02, "Sr–F": 2.49}, "neighbours": {"Sr": "8 F (4 at 2.49, 2 at 2.50 and 2 at 3.01 Å)", "Mn": "6 F (2 at 2.02, 2 at 2.13 and 2 at 2.16 Å) [MnF₆ octahedron, angles 81 to 99°]", "F1": "2 Mn at 2.02 Å (180° apart)", "F2": "2 Mn at 2.13 Å (156° apart) and 2 Sr at 3.01 Å", "F3": "1 Mn at 2.16 Å and 3 Sr (2 at 2.49 and 1 at 2.50 Å)"}, "shortest_distances_of_other_pairs_Å": {"Sr–Mn": 3.61}, "lowest_mixture_of_other_formulas": [{"formula": "MnF2", "space_group": "P4_2/mnm", "share_of_atoms": 0.5, "formation_energy_eV_per_atom": -2.953, "structure_is_from": "the Materials Project"}, {"formula": "SrF2", "space_group": "Fm-3m", "share_of_atoms": 0.5, "formation_energy_eV_per_atom": -4.254, "structure_is_from": "the Materials Project"}], "energy_above_that_mixture_meV_per_atom": 87}, "notes_on_the_results": {"notes": ["Through its 8 F, Sr shares edges with 6 Sr and 5 Mn, and corners with 2 Sr. Through its 6 F, Mn shares edges with 5 Sr, and corners with 4 Mn (Mn–F–Mn 156 to 180°).", "Another structure of this formula, one from Alexandria in space group I4_1/a, lies 57 meV per atom below the crystal. That structure has a formation energy of −3.574 eV per atom and 14.7 Å³ per atom, and is listed with 12 atoms in its primitive cell. On its own mesh of k-points, that structure's gap is 4.7 eV in r²SCAN+U (a full calculation may find another magnetic order, and a gap that differs by about 1 eV).", "Occupations of the d shells' natural orbitals, out of 1 for each spin, with U = 1.7 eV on Mn: Mn, majority 1.00 × 3, 0.99 × 2 and minority 0.08, 0.07, 0.03 × 3."]}, "run_times": {"relaxation_and_ground_state": ["The learned potential PET-OMat, first guess at the structure, which DFT may not use (12 atoms): 10 s on 4 vCPUs (AMD EPYC).", "r²SCAN+U single point, 9 runs (spin-polarised): from 14 s (12 atoms, 48 k-points, light settings) to 30 s (12 atoms, 216 k-points) on 4 vCPUs (Intel Xeon), summing to 3.0 min.", "r²SCAN+U single point, 3 runs (spin-polarised): from 6 s (24 atoms, 24 k-points, light settings) to 33 s (24 atoms, 120 k-points) on 16 vCPUs (Intel Xeon), summing to 49 s.", "r²SCAN+U relaxation (12 atoms, 48 k-points, spin-polarised, 5 steps): 9 s on 16 vCPUs (Intel Xeon).", "r²SCAN+U single point with band energies, 2 runs (24 atoms, 120 k-points, spin-polarised): 25 s (bands at 84 k-points) and 33 s (bands at 15 k-points) on 16 vCPUs.", "Together these used 44 vCPU-minutes."]}}